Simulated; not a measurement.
{"formula": "ScNi4Ga2Al", "space_group": "R-3m", "property": "Bader charges", "method": {"name": "r²SCAN, with Bader's analysis of the density", "program": "our DFT code", "known_error": "In our tests on over 100 crystals, our DFT code's and VASP's mean charges of an element differed by 0.01 e in the median, and by about 0.3 e at most, in perchlorates, where our DFT code's match a calculation with all the electrons."}, "notes": ["A Bader charge is not an oxidation state: in a salt it's usually smaller, and in an alloy it also counts how the atoms share the space.", "Our own script averages the atoms' charges, and gives any maximum of the density on a bond between two like atoms of a non-metal or metalloid to those atoms.", "Electrons between the atoms, as in an electride, count as an atom's unless the density has a maximum there."], "structure": {"cell": {"a": 4.135, "c": 20.524}, "sites": [["Sc", "3a", 0, 0, 0], ["Ni", "6c", 0, 0, 0.1285], ["Ni", "6c", 0, 0, 0.3827], ["Ga", "6c", 0, 0, 0.2502], ["Al", "3b", 0, 0, 0.5]], "relaxed_in": "r²SCAN", "starting_structure": "a calculated one from the Alexandria database"}, "values": {"mean_charges_e": {"Sc": 1.51, "Ni": -0.86, "Ga": 0.04, "Al": 1.83}, "mean_basin_volumes_Å3": {"Sc": 9.6, "Ni": 14.6, "Ga": 13.5, "Al": 6.2}}, "ground_state": {"method": "r²SCAN", "program": "our DFT code", "energy_above_hull_meV_per_atom": 58, "magnetic_order": "none"}, "run_times": {"this_property": ["Our DFT code, r²SCAN single point with Bader charges (8 atoms, 864 k-points): 16 s on 4 vCPUs (AMD EPYC)."]}}